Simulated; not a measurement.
{"formula": "Hf0.733Sm0.267N", "space_group": "Fm-3m", "property": "random alloy", "of": {"alloy": "Hf1-xSmxN", "x": 0.267}, "method": {"name": "r²SCAN on a special quasirandom cell of 60 atoms, at 0 K and without the entropy of mixing", "program": "Our DFT code, and icet 4.0 for the arrangement", "known_error": "We have no test on such alloys, and in our tests on eight alloys of two metals, the mixing energy missed the measured or fitted one by 17 meV per atom on average, and by 48 in Cu–Au."}, "notes": ["Hf and Sm differ by an odd number of valence electrons. The cell has no spin and no defect to compensate that, where a real alloy may trap or compensate its carriers.", "Holding 4f in the core leaves false steps in volume: in our tests on insulators it was about 2% too large with Pr or Nd and 1 to 2% too small with Dy to Tm, against about 0.5% too large with La, Y or Lu. So the end members' difference in size, and the mixing energy that comes from it, can be far off where that difference is small.", "The distances are means over each shared site's 6 nearest atoms.", "The formation energy is relative to hcp Hf, rhombohedral Sm and N₂ molecules.", "Sm is calculated as trivalent, with its 4f electrons held in the core, so their moment and levels are left out. Its PAW file is pslibrary's, regenerated with an added f projector that was set by agreement with VASP.", "Holding 4f in the core leaves false steps in formation energy from one lanthanide to the next. Gd's and Lu's, with 4f in the valence, are 0.15 and 0.2 too weak on that scale. The steps are smaller in alloys. A frozen 4f shell overstates the lanthanides' contraction."], "values": {"mixing_energy_meV_per_atom": 25.7, "interaction_parameter_eV_per_shared_site": 0.263, "formation_energy_eV_per_atom": -1.818, "density_g_per_cm3": 12.18, "volume_Å3_per_atom": 12.61, "volume_above_vegards_law_percent": -0.7, "mean_nearest_neighbour_distances_Å": {"Hf–N": 2.29, "Sm–N": 2.43}}, "structure": {"cell": {"a": 4.655}, "sites": [[{"Hf": 0.733, "Sm": 0.267}, "4a", 0, 0, 0], ["N", "4b", 0.5, 0.5, 0.5]], "relaxed_in": "r²SCAN", "starting_structure": "one between the relaxed HfN and SmN, both begun in the structure of HfN, which is a measured one from the Crystallography Open Database"}, "ground_state": {"method": "r²SCAN", "program": "our DFT code", "energy_above_hull_meV_per_atom": 84}, "notes_on_the_results": {"notes": ["The cell has no gap in r²SCAN, so HSE06 wasn't run.", "Among measured and predicted phases the hull is of SmHfN2 (R-3m) and HfN (P6_3/mmc), and lies 58 meV per atom below the end members in this structure, from which the mixing energy is taken.", "The mixing energy takes the end members on the cell's own k-points, and would be 25.6 meV per atom with them on their usual meshes. In our tests on small cells of metals, the k-points left errors of up to 4 meV per atom in the mixing energy.", "Neither end member was found to have moments outside the 4f shells of Sm, which are held in the core, and the cell was calculated without spin. Another cell, which was started with parallel spins on Hf, gave a mixing energy of 25.7 meV per atom, at x = 0.267.", "The structure is the supercell's average, in HfN's symmetry, and the atoms lie up to 0.25 Å from its sites. A learned potential took the relaxation's first steps, and DFT finished it.", "The HfN on the hull lies 39 meV per atom below a measured form, which is in space group Fm-3m (COD 1539063)."]}, "run_times": {"this_property": ["Our DFT code, r²SCAN single point, 4 runs (2 atoms): from 2 s (13×13×13 k-mesh, light settings) to 3 s (13×13×13 k-mesh, spin-polarised, light settings) on 4 vCPUs, summing to 10 s.", "Our DFT code, r²SCAN relaxation, 2 runs (2 atoms): 6 s (21×21×21 k-mesh, 2 steps) and 7 s (16×16×16 k-mesh, 5 steps) on 4 vCPUs (Intel Xeon).", "Our DFT code, r²SCAN single point with band energies (2 atoms, 12×12×12 k-mesh, bands at 298 k-points): 8 s on 4 vCPUs (Intel Xeon Platinum 8259CL).", "Our DFT code, r²SCAN single point with density of states (2 atoms, 18×18×18 k-mesh): 8 s on 4 vCPUs (Intel Xeon Platinum 8175M).", "Our DFT code, r²SCAN+SOC single point with density of states (2 atoms, 18×18×18 k-mesh): 8 s on 4 vCPUs (AMD EPYC 9R45).", "The learned potential PET-OMat, first guess at the structure, which DFT may not use (2 atoms): 5 s on 4 vCPUs (AMD EPYC).", "Our DFT code, r²SCAN single point, 7 runs (2 atoms): from 3 s (7×7×7 k-mesh, spin-polarised, light settings) to 15 s (4,500 k-points) on 4 vCPUs, summing to 50 s.", "Our DFT code, r²SCAN single point, 2 runs (60 atoms, 150 k-points): 4.5 to 4.8 min each on 16 vCPUs (Intel Xeon).", "Our DFT code, r²SCAN relaxation (2 atoms, 8×8×8 k-mesh, 5 steps): 5 s on 4 vCPUs (Intel Xeon).", "Our DFT code, r²SCAN relaxation, 3 runs (60 atoms, 4×4×4 k-mesh, 4 steps): from 3.8 min to 7.2 min (spin-polarised) on 16 vCPUs (Intel Xeon), summing to 18 min.", "Our DFT code, r²SCAN single point with band energies, 3 runs (2 atoms, 9×9×9 k-mesh): from 3 s (bands at 13 k-points) to 4 s (bands at 133 k-points) on 4 vCPUs (Intel Xeon), summing to 10 s.", "The learned potential PET-OMat, relaxations of the shaken end members, with the choice of their supercell (60 atoms): 22 s on 4 vCPUs (AMD EPYC).", "icet and the learned potential PET-OMat, search for a special quasirandom structure, and its relaxation to start DFT from (60 atoms): 16 s on 4 vCPUs (AMD EPYC).", "Together these used 7.3 vCPU-hours.", "Of these, the runs added for a random alloy's supercell (methods run: r²SCAN, a learned potential) used 7.3 vCPU-hours.", "A calculation may also rest on runs that weren't added for it.", "Its runs, timed or not, include those on its pure end members."]}}